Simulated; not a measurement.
{"formula": "C16H18O2", "space_group": "Fdd2", "property": "band gap under pressure", "method": {"name": "r²SCAN+rVV10, from cells of slightly less and more volume with the shape and atoms relaxed, at 0 K", "program": "dft", "known_error": "In our tests of r²SCAN on nine mostly stiff crystals without moments, the gap's dE/d ln V was on average 1.0 eV from the measured one and its dE/dP 7 meV per GPa, though a soft crystal's error per GPa can be many times that."}, "notes": ["Its molecules, chains or layers are only weakly bound to one another, so the modulus, and any slope per GPa, is rough.", "The remaining notes are on the crystal's structure and ground state.", "In a crystal of molecules, the gap in r²SCAN+rVV10 was typically 35 to 45% narrower than by G₀W₀ in our tests."], "values": {"gap_slope_with_pressure_meV_per_GPa": -137, "gap_slope_with_log_volume_eV": 1.48, "least_direct_gap_slope_with_log_volume_eV": 1.31, "hydrostatic_bulk_modulus_GPa": 10.8}, "structure": {"cell": {"a": 15.108, "b": 19.649, "c": 8.575}, "sites": [["C", "16b", 0.0268, 0.1921, 0], ["C", "16b", 0.046, 0.4875, 0.2421], ["C", "16b", 0.0569, 0.3944, 0.8743], ["C", "16b", 0.0614, 0.2301, 0.1227], ["C", "16b", 0.0672, 0.3325, 0.5034], ["C", "16b", 0.0803, 0.447, 0.1206], ["C", "16b", 0.0818, 0.1755, 0.8744], ["C", "16b", 0.1012, 0.002, 0.8676], ["H", "16b", 0.0012, 0.3883, 0.7951], ["H", "16b", 0.0198, 0.243, 0.2212], ["H", "16b", 0.0553, 0.1448, 0.7803], ["H", "16b", 0.0709, 0.3855, 0.5417], ["H", "16b", 0.0746, 0.0328, 0.9616], ["H", "16b", 0.0828, 0.3443, 0.9062], ["H", "16b", 0.097, 0.3315, 0.3874], ["H", "16b", 0.1093, 0.4239, 0.8178], ["H", "16b", 0.1075, 0.3023, 0.5833], ["O", "16b", 0.0227, 0.4295, 0.0063]], "relaxed_in": "r²SCAN+rVV10", "starting_structure": "a measured one from the Crystallography Open Database"}, "ground_state": {"method": "r²SCAN+rVV10", "program": "dft", "energy_above_hull_meV_per_atom": 162, "band_gap_eV": 3.55, "magnetic_order": "none"}, "notes_on_the_results": {"notes": ["With 2% less and more volume (steps of 0.02 in ln V), and the shape and atoms relaxed, the pressure changes by +0.24 and −0.20 GPa, which is a bulk modulus of 10.8 GPa. Each 1% of volume changes a by 0.26%, b by 0.55% and c by 0.19%.", "The r²SCAN+rVV10 gap changes by −30 meV when squeezed and by +29 meV when stretched, so dE/d ln V is 1.48 eV and dE/dP is −136.7 meV per GPa.", "The least direct gap changes by −27 meV when squeezed and by +26 meV when stretched, so its dE/d ln V is 1.31 eV and its dE/dP is −120.9 meV per GPa."]}, "run_times": {"this_property": ["r²SCAN+rVV10 relaxation in a fixed cell, 8 runs (72 atoms, 75 k-points): from 23 s (4 steps) to 2.4 min (9 steps) on 16 vCPUs, summing to 9.6 min.", "r²SCAN+rVV10 single point with band energies, 3 runs (72 atoms, 3×3×3 k-mesh, bands at 14 k-points): 8 to 16 s each on 16 vCPUs, summing to 32 s.", "Together these used 2.7 vCPU-hours."]}}